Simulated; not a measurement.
{"formula": "Mn3Ge", "space_group": "P6_3/mmc", "property": "magnetic ground state among collinear orders", "method": {"name": "r²SCAN", "program": "dft", "known_error": "On metals of V to Ni other than oxides and halides in our tests, it told rightly whether a magnet has a net moment or is an antiferromagnet in 82 of 96, made strong magnets' net moments 14% too large on average, and gave moments to 13 of 22 that have no magnetic order."}, "notes": ["The moments are spins alone, and a site's is that within a sphere whose radius is about 0.4 of its atom's shortest bond.", "Moments that are too large can reverse the polarisation's sign, as they do in iron.", "A real form can lie above another if it is made at high pressure or temperature. DFT can also misrank two forms, as r²SCAN puts rutile above anatase, and hcp Co above bcc.", "In our tests r²SCAN made most magnetic metals' net moments too large, a few by over half. A weak moment can be several times too large, and even a large one may not be real.", "r²SCAN's large moments on Mn made several metals' volumes over 5% too large in our tests."], "caution": "Some of these results are doubtful; see the notes after them.", "structure": {"cell": {"a": 5.35, "c": 4.41}, "sites": [["Mn", "6h", 0.8339, 0.6678, 0.25], ["Ge", "2c", "1/3", "2/3", 0.25]], "relaxed_in": "r²SCAN", "starting_structure": "a calculated one from the Materials Project"}, "values": {"magnetic_order": "ferrimagnetic", "kind_of_order_is_decided_in_this_method": true, "net_moment_μB_per_formula_unit": 2.64, "magnetisation_T": 0.56, "site_moments_μB": {"Mn": [3.18, -3.67], "Ge": -0.07}, "spin_polarisation_at_fermi_level_percent": -27, "list_of_orders": [{"order": "the ground state's order (spins opposed in 2/3 of the Mn–Mn pairs at 2.70 Å, 2/3 at 2.72 Å and none at 3.83 Å)", "energy_meV_per_magnetic_atom": -69}, {"order": "spins opposed in none of the Mn–Mn pairs at 2.70 Å, 2/3 at 2.72 Å and 2/3 at 3.83 Å", "energy_meV_per_magnetic_atom": -54}, {"order": "spins opposed in 2/3 of the Mn–Mn pairs at 2.70 Å, half at 2.72 Å and half at 3.83 Å", "energy_meV_per_magnetic_atom": -48}, {"order": "spins opposed in 2/3 of the Mn–Mn pairs at 2.70 Å, 2/3 at 2.72 Å and 1/3 at 3.83 Å", "energy_meV_per_magnetic_atom": -37}, {"order": "parallel spins", "energy_meV_per_magnetic_atom": 0}]}, "measured": ["The measured magnetic order is antiferromagnetic, in an anti-chiral 120° pattern with k = 0, at 10 K, by polarised neutron diffraction, on a single crystal (Chen et al., arXiv:2001.09495, 2020).", "The measured ordered moment of its Mn atoms is 2.2 ± 0.1 μB, at 10 K, by polarised neutron diffraction, on a single crystal (Chen et al., arXiv:2001.09495, 2020).", "Another published value of the ordered moment of its Mn atoms is about 2.5 μB, at 100 K, by neutron diffraction, on a powder (quoted by Sukhanov et al., arXiv:1906.07640, 2019).", "A real order can be non-collinear, or repeat over a longer distance than any of the few arrangements that are calculated.", "An ordered moment that is measured by neutrons includes the orbital part, and in an antiferromagnet is lowered by zero-point fluctuations of the spins, while a calculated one is the spin within a sphere.", "Measured on Mn3Ge (D0_22, I4/mmm): saturation magnetisation 0.09 T (298 K).", "Measured on Mn3Ge (D0_22, I4/mmm): saturation moment per atom 0.23 μB (298 K, composition Mn3.4Ge)."], "ground_state": {"method": "r²SCAN", "program": "dft", "energy_above_hull_meV_per_atom": 31}, "notes_on_the_results": {"notes": ["By their coarse meshes of k-points, the list's energies can be several meV off.", "The polarisation is averaged over about 0.1 eV, and is negative since it favours the minority spin.", "Another structure of this formula, one from the Materials Project in space group Pm-3m, lies 15 meV per atom below the crystal.", "Spins are opposed in 2/3 of the Mn–Mn pairs at 2.67 Å and in 2/3 at 2.69 Å.", "This is the lowest state found from 14 collinear starts. The list's distances and energies, per Mn, are from rougher runs with fewer k-points, on the structure relaxed from parallel spins. With the two compared states relaxed and with the full k-points, this state lies 88 meV per Mn below parallel spins. The list leaves out further states, from −36 up.", "By our own fit to the orders' energies, the couplings compete. So a non-collinear order, which this search leaves out, is likely to be lower.", "In its magnetic order, a distortion strains the crystal by up to 0.6% and shifts atoms by up to 0.06 Å, which is averaged out in the structure that is given."]}}